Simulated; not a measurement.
{"formula": "NaBePO4", "space_group": "P2_1/c", "property": "the electronic and static permittivities, Born charges and optical vibrations at Γ", "method": {"name": "the dielectric response, starting from the crystal as relaxed in PBE+D3", "program": "our DFT code", "run_in": "PBE+D3", "as_run": ["Our DFT code calculated the response to a field and the vibrations at Γ by perturbation theory in PBE+D3, for the relaxed crystal."], "by_quantity": ["birefringence: PBE+D3, of the electrons alone, at long wavelengths; in size", "refractive index: PBE+D3, of the electrons alone, at long wavelengths"], "in_general": "Perturbation theory gives the electronic permittivity and, except in most magnets, the Born charges. Where it can't take the ground state's functional, another stands in. Harmonic vibrations give the ions' part. Against measurements, r²SCAN's electronic permittivity was typically 5% off (HSE06's 2%), at worst 31% high or 66% low, and the top frequency 3%. Across 120 crystals, r²SCAN's static permittivity was typically 4% off below 20, and 21% above. Our DFT code gives the electrons' response and force constants. A repeat uses VASP. Our own scripts take slopes where runs give only forces or Berry phases, impose symmetry and sum rules, find the modes, and apply Gonze and Lee's formulas."}, "notes": ["Our DFT code calculated the response to a field and the vibrations at Γ by perturbation theory in PBE+D3, for the relaxed crystal."], "structure": {"cell": {"a": 8.138, "b": 7.789, "c": 16.376, "beta": 119.74}, "sites": [["Na", "4e", 0.0023, 0.0035, 0.2494], ["Na", "4e", 0.2956, 0.0326, 0.0681], ["Na", "4e", 0.3567, 0.0306, 0.5886], ["Be", "4e", 0.0181, 0.1683, 0.4197], ["Be", "4e", 0.3189, 0.1678, 0.2405], ["Be", "4e", 0.3424, 0.6672, 0.4089], ["P", "4e", 0.0262, 0.7101, 0.9186], ["P", "4e", 0.3166, 0.7152, 0.7366], ["P", "4e", 0.3407, 0.2126, 0.9087], ["O", "4e", 0.0711, 0.2491, 0.5224], ["O", "4e", 0.106, 0.5254, 0.9369], ["O", "4e", 0.119, 0.2294, 0.6873], ["O", "4e", 0.1263, 0.2224, 0.8758], ["O", "4e", 0.193, 0.6634, 0.4476], ["O", "4e", 0.2092, 0.6611, 0.1523], ["O", "4e", 0.2467, 0.7347, 0.8087], ["O", "4e", 0.2728, 0.5289, 0.6987], ["O", "4e", 0.3872, 0.0292, 0.8901], ["O", "4e", 0.3923, 0.1597, 0.3525], ["O", "4e", 0.4556, 0.2442, 0.5153], ["O", "4e", 0.468, 0.2501, 0.2128]], "relaxed_in": "PBE+D3", "starting_structure": "a measured one from the Crystallography Open Database"}, "values": {"electronic_permittivity": 2.54, "static_permittivity": 6.6, "refractive_index": 1.595, "birefringence": 0.012, "lowest_optical_vibration_at_Γ_in_cm⁻¹": 67, "highest_vibration_at_Γ_without_the_longitudinal_shift_in_cm⁻¹": 1140, "highest_vibration_at_Γ_with_the_longitudinal_shift_in_cm⁻¹": 1153}, "notes_on_the_results": {"notes": ["Electronic permittivity ε∞, with the ions held: 2.52 along b, and from 2.55 to 2.56 in the plane of a and c, with a mean of 2.54. Well below the gap and above the vibrations, the mean gives a refractive index of 1.595, and the birefringence is 0.012.", "Born charges in e, as means over directions, with their range over an element's sites: Na +1.11 to +1.15, Be +1.96 to +2.01, P +3.37 to +3.40, O −1.66 to −1.60.", "Static permittivity, with the ions free and the cell held: 6.51 along b, and from 6.43 to 6.72 in the plane of a and c, with a mean of 6.55. Of the 4.01 that the ions add to the mean, 0.29 comes from the vibration at 172 cm⁻¹ (kinetic energy 46% O and 45% Na). The lowest vibration that adds 0.1 or more is at 74 cm⁻¹ (78% O and 11% P), and adds 0.10. The polar vibrations' mean frequency, weighted by what each adds and taken over inverse squares, is 183 cm⁻¹.", "Optical vibrations at Γ, without the longitudinal shift, run from 67 to 1140 cm⁻¹, and number 249. The lowest one's kinetic energy is 69% O and 18% P, and the highest one's 60% O and 38% P. With the field that a long polar wave brings, the highest frequency in any direction is 1153 cm⁻¹."]}, "run_times": {"this_calculation": ["Our DFT code, PBE+D3 DFPT Γ-point phonons, permittivity and Born charges with their ground state (84 atoms, 12 k-points): 59 min on 16 vCPUs (AMD EPYC)."]}}